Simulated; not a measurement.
{"formula": "LaMg2Ir2", "space_group": "I4/mmm", "property": "Bader charges", "method": {"name": "r²SCAN, with Bader's analysis of the density", "program": "our DFT code", "known_error": "In our tests on over 100 crystals, our DFT code's and VASP's mean charges of an element differed by 0.01 e in the median, and by about 0.3 e at most, in perchlorates, where our DFT code's match a calculation with all the electrons."}, "notes": ["A Bader charge is not an oxidation state: in a salt it's usually smaller, and in an alloy it also counts how the atoms share the space.", "Our own script averages the atoms' charges, and gives any maximum of the density on a bond between two like atoms of a non-metal or metalloid to those atoms.", "Electrons between the atoms, as in an electride, count as an atom's unless the density has a maximum there.", "The values leave out spin–orbit coupling."], "structure": {"cell": {"a": 4.203, "c": 11.716}, "sites": [["La", "2a", 0, 0, 0], ["Mg", "4d", 0, 0.5, 0.25], ["Ir", "4e", 0, 0, 0.3942]], "relaxed_in": "r²SCAN", "starting_structure": "a calculated one from the Alexandria database"}, "values": {"mean_charges_e": {"La": 1.63, "Mg": 1.51, "Ir": -2.32}, "mean_basin_volumes_Å3": {"La": 21.6, "Mg": 6.3, "Ir": 34.6}}, "ground_state": {"method": "r²SCAN", "program": "our DFT code", "energy_above_hull_meV_per_atom": 49, "magnetic_order": "none"}, "notes_on_the_results": {"notes": ["The remaining notes are on the crystal's structure and ground state.", "Spin–orbit coupling takes the ground state's density of states at the Fermi level from 0.40 to 0.49 per eV per atom."]}, "run_times": {"this_property": ["Our DFT code, r²SCAN single point with Bader charges (5 atoms, 864 k-points): 12 s on 4 vCPUs (AMD EPYC)."]}}